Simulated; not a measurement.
{"formula": "Zr11VO24", "space_group": "P1", "property": "surface energy and band edges", "of": {"face": "(-1 1 2)", "terminations": ["3 O, with Zr3O6 at 0.26 Å beneath it as cut", "4 O, with Zr3O5 at 0.27 Å beneath it as cut"]}, "method": {"name": "r²SCAN+U (U = 1 eV on V) on a slab", "program": "dft"}, "notes": ["The cut breaks 14.8 Zr–O (2.03 to 2.29 Å) and 0.9 V–O (2.19 Å) bonds per nm², for the two new faces together.", "The slab's two sides differ, so its energy and stress are their means, and any pair of numbers is in the order of the terminations.", "With a U, the d or f electrons at a face may have several states, and no other was sought.", "The slab is bare and stoichiometric. A learned potential (PET-OMat) chose its cut.", "The remaining notes are on the crystal's structure and ground state.", "r²SCAN+U can choose the wrong magnetic order, or give one to a crystal that really has none.", "A U can give moments to a compound with one d electron that really has none, as it does the metal SrVO₃, and VO₂, whose ions really pair."], "caution": "Some of these results are doubtful; see the notes after them.", "structure": {"cell": {"a": 6.835, "b": 7.241, "c": 9.508, "alpha": 93.46, "beta": 91.55, "gamma": 115.98}, "sites": [["Zr", "1a", 0, 0, 0], ["Zr", "1a", 0.018, 0.5414, 0.9569], ["Zr", "1a", 0.1313, 0.7771, 0.6467], ["Zr", "1a", 0.1634, 0.3158, 0.598], ["Zr", "1a", 0.3201, 0.6625, 0.3342], ["Zr", "1a", 0.3582, 0.2035, 0.291], ["Zr", "1a", 0.4669, 0.429, 0.975], ["Zr", "1a", 0.6535, 0.3269, 0.6701], ["Zr", "1a", 0.6869, 0.8703, 0.6254], ["Zr", "1a", 0.7953, 0.1084, 0.3061], ["Zr", "1a", 0.8327, 0.6515, 0.2664], ["V", "1a", 0.5311, 0.975, 0.9338], ["O", "1a", 0.0234, 0.4744, 0.7224], ["O", "1a", 0.0295, 0.9896, 0.2237], ["O", "1a", 0.0412, 0.0131, 0.6278], ["O", "1a", 0.065, 0.7137, 0.429], ["O", "1a", 0.0928, 0.6071, 0.1691], ["O", "1a", 0.1229, 0.3113, 0.9755], ["O", "1a", 0.1239, 0.3274, 0.3747], ["O", "1a", 0.0898, 0.8176, 0.8684], ["O", "1a", 0.3631, 0.1315, 0.0457], ["O", "1a", 0.3614, 0.6555, 0.5593], ["O", "1a", 0.3997, 0.3849, 0.7626], ["O", "1a", 0.3912, 0.7131, 0.9545], ["O", "1a", 0.4203, 0.2634, 0.5043], ["O", "1a", 0.445, 0.9673, 0.3042], ["O", "1a", 0.4578, 0.9927, 0.7202], ["O", "1a", 0.4576, 0.4971, 0.2078], ["O", "1a", 0.6901, 0.8108, 0.3881], ["O", "1a", 0.6991, 0.3216, 0.8944], ["O", "1a", 0.7341, 0.0522, 0.09], ["O", "1a", 0.7111, 0.3469, 0.2924], ["O", "1a", 0.7621, 0.9533, 0.84], ["O", "1a", 0.7719, 0.632, 0.6382], ["O", "1a", 0.7868, 0.6613, 0.0436], ["O", "1a", 0.7894, 0.1651, 0.5418]], "relaxed_in": "r²SCAN+U (U = 1 eV on V)", "starting_structure": "a calculated one from the Materials Project", "slab": {"atoms": 180, "thickness_A": 18.4, "surface_cell": {"a": 7.47, "b": 15.42, "gamma": 95.8}}}, "values": {"mean_surface_energy_J_per_m2": null, "ionisation_energy_eV": null, "electron_affinity_eV": null}, "ground_state": {"method": "r²SCAN+U", "program": "dft", "energy_above_hull_meV_per_atom": 21, "magnetic_order": "ferromagnetic", "kind_of_order_is_decided_in_this_method": false}, "notes_on_the_results": {"notes": ["Those differ slightly, which adds to the error of any difference between the runs, and can by itself fail a check.", "As cut, the slab has an electric field inside, from a polar cut or from charge that passes between its sides, and it wasn't relaxed. Another termination of this face needn't have one. Such a field tilts a slab's levels, and makes its energy depend on its thickness. So its figures are unreliable, and none is given as a value.", "The remaining notes are on the crystal's structure and ground state.", "The magnetic order is undecided, since the lowest states are too close to rank with confidence."], "on_the_method": {"known_error": "None applies, since it gives no value."}}, "run_times": {"this_property": ["The learned potential PET-OMat, first guess at the structure, which DFT may not use (36 atoms): 13 s on 4 vCPUs (AMD EPYC).", "The learned potential PET-OMat, screening and relaxations of candidate slabs, 12 runs: from 7 s (at most 96 atoms) to 6.0 min (at most 200 atoms, 12 faces) on 16 vCPUs, summing to 24 min.", "r²SCAN+U single point, 21 runs (spin-polarised): from 26 s (36 atoms, 3×3×3 k-mesh) to 23 min (216 atoms, 6 k-points, cell with vacuum) on 16 vCPUs (AMD EPYC), summing to 2.3 h.", "r²SCAN+U single point, 5 runs (spin-polarised, cell with vacuum): from 24 min (180 atoms, 32 k-points) to 57 min (180 atoms, 30 k-points) on 32 vCPUs, summing to 3.0 h.", "r²SCAN+U relaxation in a fixed cell, 3 runs (spin-polarised): from 84 s (36 atoms, 48 k-points, 6 steps) to 6.2 min (144 atoms, 3 k-points, cell with vacuum, 7 steps) on 16 vCPUs (AMD EPYC), summing to 11 min.", "r²SCAN+U relaxation in a fixed cell (216 atoms, 8 k-points, spin-polarised, cell with vacuum, 7 steps): 25 min on 32 vCPUs (AMD EPYC).", "r²SCAN+U single point with band energies, 2 runs (spin-polarised): 22 s (36 atoms, 18 k-points, bands at 1 k-point) and 19 min (216 atoms, 10 k-points, bands at 11 k-points, cell with vacuum) on 16 vCPUs (AMD EPYC).", "HSE06 single point with band energies (36 atoms, 18 k-points, bands at 2 k-points, spin-polarised): 3.2 min on 16 vCPUs (AMD EPYC).", "HSE06 single point (144 atoms, 3 k-points, spin-polarised, cell with vacuum): 5.4 h on 32 vCPUs (Intel Xeon).", "r²SCAN+U single point, with its SCF unconverged (180 atoms, 6 k-points, spin-polarised, cell with vacuum): 63 min on 32 vCPUs (AMD EPYC).", "r²SCAN+U single point (180 atoms, 6 k-points, spin-polarised, cell with vacuum): 9.3 h on 32 vCPUs (Intel Xeon).", "Together these used 666 vCPU-hours.", "These runs were for 7 cuts of its faces together."]}}